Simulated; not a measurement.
{"formula": "AgHg(CO3)2", "space_group": "C2/c", "property": "orbital make-up of the electronic states", "method": {"name": "r²SCAN, with Löwdin's projections of the states", "program": "our DFT code", "known_error": "In our tests on 61 crystals, our DFT code and VASP agreed within 0.05 eV on a centre and 1 point on a share nine times in ten, but another choice of orbitals often changes a share by 10 to 60% of itself, and typically moves a centre by 0.1 eV, or by 0.3 for an early metal's d and 0.7 for a metal's p."}, "notes": ["Our DFT code projects the states on free atoms' orbitals, made orthogonal by Löwdin's method, and our own script averages over energy, so counts and shares are approximate.", "A shell's centre is the mean energy of the middle 80% of its filled states, over all its element's atoms, and its marks are the means around their 10% and 90% points. Its count includes its share of the bonds, so a formally empty shell has one too.", "What a shell has below the lowest energy that is counted, as in the 2s bands of N, O and F, is left out, so its count can be short.", "Energies are from the valence-band top, and states are counted down to −12 eV, or −17 for Hg 5d. A shell may have gaps between its marks, so its centre is a mean and needn't be a level. Weight in a distant band can pull a mark far out, and the centre too.", "The shares of the highest filled and the lowest empty state are means over any states that are degenerate with them. Those within 0.3 eV can differ, since a flatter band nearby can outweigh that state.", "The rest of the states lies in shells that aren't named, such as most elements' outer s, or in no orbital, as between the atoms. Most metals' empty p shells aren't projected on, so their neighbours' counts and shares take in part of that weight.", "These states are calculated without spin–orbit coupling, which would split Hg 5d.", "The remaining notes are on the crystal's structure and ground state.", "r²SCAN can choose the wrong magnetic order, or give one to a crystal that really has none."], "caution": "The crystal's structure or ground state is in some doubt; see the notes after the results.", "structure": {"cell": {"a": 8.351, "b": 10.104, "c": 6.012, "beta": 106.93}, "sites": [["Ag", "4e", 0, 0.116, 0.25], ["Hg", "4e", 0, 0.6235, 0.25], ["C", "8f", 0.2482, 0.1448, 0.7437], ["O", "8f", 0.1239, 0.0805, 0.6107], ["O", "8f", 0.1309, 0.4227, 0.1263], ["O", "8f", 0.2495, 0.2283, 0.2527]], "relaxed_in": "r²SCAN", "starting_structure": "a calculated one from the Alexandria database"}, "values": {"filled_shells": {"Ag 4d": {"electrons_per_atom": 9.5, "centre_eV": -2.55, "lower_mark_eV": -4.5, "upper_mark_eV": -1.0}, "Hg 5d": {"electrons_per_atom": 9.9, "centre_eV": -5.08, "lower_mark_eV": -6.9, "upper_mark_eV": -3.0}, "C 2p": {"electrons_per_atom": 1.4, "centre_eV": -6.62, "lower_mark_eV": -7.6, "upper_mark_eV": -4.1}, "O 2p": {"electrons_per_atom": 4.8, "centre_eV": -3.92, "lower_mark_eV": -8.0, "upper_mark_eV": -1.0}}, "shares_within_0.3_eV_of_the_valence_band_top_percent": {"O 2p": 72, "Ag 4d": 21, "Hg 5d": 5, "the rest": 2}, "shares_within_0.3_eV_of_the_conduction_band_bottom_percent": {"O 2p": 54, "Ag 4d": 40, "C 2p": 1, "Hg 5d": 1, "the rest": 4}, "shares_of_the_highest_filled_state_percent": {"O 2p": 79, "Ag 4d": 12, "Hg 5d": 8, "the rest": 1}, "shares_of_the_lowest_empty_state_percent": {"O 2p": 47, "Ag 4d": 46, "C 2p": 1, "the rest": 6}}, "ground_state": {"method": "r²SCAN", "program": "our DFT code", "energy_above_hull_meV_per_atom": 35, "magnetic_order": "antiferromagnetic"}, "notes_on_the_results": {"notes": ["The remaining notes are on the crystal's structure and ground state.", "The ground state's band edges weren't searched for again with spin–orbit coupling, so its gap with that may be too wide.", "Without a U, the gap in r²SCAN of a compound with moments on an open d shell can be several times too narrow."]}, "run_times": {"this_property": ["Our DFT code, r²SCAN single point with density of states (40 atoms, 60 k-points, 420-point k-mesh for the density of states, spin-polarised): 4.2 min on 16 vCPUs (Intel Xeon)."]}}